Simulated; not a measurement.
{"formula": "Zn2Pt2O7", "space_group": "Fd-3m", "property": "relaxed structure and formation energy", "method": {"name": "r²SCAN", "program": "our DFT code", "known_error": "On oxides and halides in our tests, it missed measured formation enthalpies by 0.07 eV per atom and volumes by 1% on average. Its competing phases and elements may have used any of our builds. Put on one zero, their energies agreed within 0.13 meV per atom in nine of ten, but about one magnetic run in fifty ended in another state."}, "notes": ["A learned potential took the relaxation's first steps, and DFT finished it. No distortion of lower symmetry was looked for, except any that an order of spins or orbitals brings, so the crystal may be unstable against one.", "The values with spin–orbit coupling rest on a further run, with no atom moved and the spins started along c. All the others leave it out. In our tests on six compounds, our DFT code and VASP differed by 0.01 eV per atom on average in the coupling's effect on the formation energy.", "The hull is built from a list of measured and predicted phases of these elements, in the same method. Most of those were relaxed by a learned potential and then loosely by DFT, which in a few left the potential's cell as it was.", "In our tests the cohesive energies of 22 transition metals missed by 0.4 eV per atom on average, and a compound carries its elements' errors in proportion.", "The states at the Fermi level are averaged over about 0.1 eV.", "A label such as O1 counts that element's sites, in the structure's order.", "The formation energy is relative to hcp Zn, fcc Pt and O₂ molecules.", "Our list of phases has no other structure of this formula, so none was compared.", "Without a U, r²SCAN can turn an insulating oxide or halide with moments into a metal.", "r²SCAN can give a metal moments that are too large, or that the real one lacks, and can choose the wrong order."], "structure": {"origin_choice": 2, "cell": {"a": 9.828}, "sites": [["Zn", "16c", 0, 0, 0], ["Pt", "16d", 0.5, 0.5, 0.5], ["O", "8a", 0.125, 0.125, 0.125], ["O", "48f", 0.4104, 0.125, 0.125]], "relaxed_in": "r²SCAN", "before_relaxation": {"source": "a calculated one from the Alexandria database", "space_group": "Fd-3m", "origin_choice": 2, "cell": {"a": 9.973}, "sites": [["Zn", "16c", 0, 0, 0], ["Pt", "16d", 0.5, 0.5, 0.5], ["O", "8a", 0.125, 0.125, 0.125], ["O", "48f", 0.4103, 0.125, 0.125]]}}, "values": {"formation_energy_eV_per_atom": -0.831, "energy_above_hull_meV_per_atom": 126, "cohesive_energy_eV_per_atom": 3.94, "band_gap_eV": 0.0, "states_at_fermi_level_per_eV_per_atom": 0.57, "unenhanced_sommerfeld_coefficient_mJ_per_K2_per_mol_of_atoms": 1.34, "density_g_per_cm3": 8.86, "volume_Å3_per_atom": 10.79, "magnetic_order": "ferromagnetic", "kind_of_order_is_decided_in_this_method": true, "net_moment_μB_per_formula_unit": 1.77, "formation_energy_with_spin_orbit_eV_per_atom": -0.851, "band_gap_with_spin_orbit_eV": 0.0, "states_at_fermi_level_with_spin_orbit_per_eV_per_atom": 0.63, "dimensions_of_bonding": 3, "is_polar": false, "nearest_neighbours_Å": {"Pt–O": 1.95, "Zn–O": 2.13}, "neighbours": {"Zn": "8 O (2 at 2.13 and 6 at 2.35 Å) [distorted ZnO₈ cube]", "Pt": "6 O at 1.95 Å [PtO₆ octahedron, angles 80 to 100°]", "O1": "4 Zn at 2.13 Å", "O2": "2 Pt at 1.95 Å (126° apart) and 2 Zn at 2.35 Å"}, "shortest_distances_of_other_pairs_Å": {"Zn–Zn": 3.47, "Zn–Pt": 3.47, "Pt–Pt": 3.47}, "lowest_mixture_of_other_formulas": [{"formula": "Zn2PtO4", "space_group": "P4_322", "share_of_atoms": 0.636, "formation_energy_eV_per_atom": -1.233, "structure_is_by_analogy": true}, {"formula": "PtO2", "space_group": "Pnnm", "share_of_atoms": 0.273, "formation_energy_eV_per_atom": -0.625, "structure_is_from": "the Materials Project"}, {"formula": "O2", "space_group": "C2/m", "share_of_atoms": 0.091, "formation_energy_eV_per_atom": -0.028, "structure_is_from": "the Materials Project"}], "energy_above_that_mixture_meV_per_atom": 126}, "notes_on_the_results": {"notes": ["Through its 8 O, Zn shares edges with 6 Zn and 6 Pt. Through its 6 O, Pt shares edges with 6 Zn, and corners with 6 Pt (Pt–O–Pt 126°).", "Spin–orbit coupling takes its largest spin moment from 0.29 to 0.18 μB."]}, "run_times": {"relaxation_and_ground_state": ["The learned potential PET-MAD, first guess at the structure, which DFT may not use (22 atoms): 14 s on 4 vCPUs (AMD EPYC).", "Our DFT code, r²SCAN single point, 7 runs (22 atoms): from 8 s (5×5×5 k-mesh, spin-polarised, light settings) to 36 s (7×7×7 k-mesh) on 4 vCPUs, summing to 1.8 min.", "Our DFT code, r²SCAN single point, 10 runs (spin-polarised): from 7 s to 37 s (both of those: 22 atoms, 5×5×5 k-mesh, light settings) on 16 vCPUs (AMD EPYC), summing to 3.0 min.", "Our DFT code, r²SCAN relaxation, 2 runs (22 atoms, 6×6×6 k-mesh, 5 steps): 7 s and 13 s (spin-polarised) on 16 vCPUs (AMD EPYC).", "Our DFT code, r²SCAN single point with band energies, 2 runs (22 atoms, 7×7×7 k-mesh, spin-polarised): 11 s (bands at 9 k-points) and 14 s (bands at 45 k-points) on 16 vCPUs (AMD EPYC).", "Our DFT code, r²SCAN single point with density of states (22 atoms, 5×5×5 k-mesh, 10×10×10 k-mesh for the density of states, spin-polarised): 13 s on 16 vCPUs (AMD EPYC).", "Our DFT code, r²SCAN+SOC single point with density of states (22 atoms, 5×5×5 k-mesh, 10×10×10 k-mesh for the density of states): 55 s on 16 vCPUs (AMD EPYC).", "Together these used 86 vCPU-minutes."]}}